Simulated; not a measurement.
{"formula": "Hf2SbTe2", "space_group": "R-3m", "property": "Bader charges", "method": {"name": "r²SCAN+rVV10, with Bader's analysis of the density", "program": "our DFT code", "known_error": "In our tests on over 100 crystals, our DFT code's and VASP's mean charges of an element differed by 0.01 e in the median, and by about 0.3 e at most, in perchlorates, where our DFT code's match a calculation with all the electrons."}, "notes": ["A Bader charge is not an oxidation state: in a salt it's usually smaller, and in an alloy it also counts how the atoms share the space.", "Our own script averages the atoms' charges, and gives any maximum of the density on a bond between two like atoms of a non-metal or metalloid to those atoms.", "Electrons between the atoms, as in an electride, count as an atom's unless the density has a maximum there.", "The values leave out spin–orbit coupling."], "values": {"mean_charges_e": {"Hf": 1.67, "Sb": -1.55, "Te": -0.89}, "mean_basin_volumes_Å3": {"Hf": 15.4, "Sb": 32.0, "Te": 38.9}}, "structure": {"cell": {"a": 4.01, "c": 30.293}, "sites": [["Hf", "6c", 0, 0, 0.3897], ["Sb", "3a", 0, 0, 0], ["Te", "6c", 0, 0, 0.2203]], "relaxed_in": "r²SCAN+rVV10", "starting_structure": "a calculated one from the Alexandria database"}, "ground_state": {"method": "r²SCAN+rVV10", "program": "our DFT code", "energy_above_hull_meV_per_atom": 68, "magnetic_order": "none"}, "run_times": {"this_property": ["Our DFT code, r²SCAN+rVV10 single point with Bader charges (5 atoms, 722 k-points): 34 s on 4 vCPUs (Intel Xeon)."]}}